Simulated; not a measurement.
{"formula": "AgCuSO4", "space_group": "I-4", "property": "piezoelectric response", "method": {"name": "r²SCAN, from the Berry phases and stresses of strained cells, the Born charges and the vibrations at Γ, at 0 K", "program": "dft", "known_error": "In our tests of r²SCAN on three crystals like wurtzite, d₃₃ was 2 to 20% from the measured one, and a soft crystal's coefficients, or those whose electrons' and atoms' parts largely cancel, can be much further off."}, "notes": ["The remaining notes are on the crystal's structure and ground state.", "r²SCAN binds monovalent Cu in oxides too weakly against divalent Cu and the metal, by about 0.1 eV for each Cu atom in our test against measurement. So it makes Cu₂O unstable against CuO and Cu, though the real one is stable.", "r²SCAN puts Cu's and Ag's filled d levels too high, so such a compound's gap is typically 0.8 to 1.5 eV too narrow, and can close."], "values": {"largest_longitudinal_e_C_per_m2": null, "largest_longitudinal_d_pC_per_N": null, "largest_shear_d_pC_per_N": null, "size_of_hydrostatic_d_pC_per_N": null, "largest_longitudinal_g_mV_m_per_N": null, "largest_thickness_coupling_k2_percent": null, "largest_shear_thickness_coupling_k2_percent": null, "largest_clamped_film_e31f_C_per_m2": null, "largest_harvesting_figure_GPa": null, "e_C_per_m2": null, "d_pC_per_N": null}, "structure": {"cell": {"a": 5.738, "c": 5.666}, "sites": [["Ag", "2a", 0, 0, 0], ["Cu", "2b", 0, 0, 0.5], ["S", "2c", 0, 0.5, 0.25], ["O", "8g", 0.1252, 0.3265, 0.3989]], "relaxed_in": "r²SCAN", "starting_structure": "a calculated one from the Alexandria database"}, "ground_state": {"method": "r²SCAN", "program": "dft", "energy_above_hull_meV_per_atom": 104, "magnetic_order": "none"}, "notes_on_the_results": {"notes": ["No reliable coefficients were found. A vibration at Γ is imaginary, at 30i cm⁻¹, so in r²SCAN the crystal would distort, unless zero-point motion or heat holds it. The response to a strain is given only at a minimum. That vibration's kinetic energy is 55% Cu, 33% O and 12% S. Moving the atoms along the vibration at 30i cm⁻¹ would lower the space group to C2."]}, "run_times": {"this_property": ["r²SCAN DFPT Γ-point phonons, permittivity and Born charges with their ground state (7 atoms, 256 k-points, further k-points of its own for the field's response): 49 s on 16 vCPUs (Intel Xeon)."]}}